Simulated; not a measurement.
{"formula": "BaAg2Bi2", "space_group": "I4/mmm", "property": "electric field gradients and quadrupole couplings", "method": {"name": "r²SCAN+rVV10", "program": "dft", "known_error": "In our tests on 74 crystals, 83 quadrupole couplings of various elements lay typically 10% from the measured ones, and within 25% four times in five, though small ones can be far off."}, "notes": ["The gradients are for atoms at rest. Vzz is the tensor's principal value of largest size. A coupling is the size of eQVzz/h, for the isotope's tabulated quadrupole moment Q (Stone, IAEA, INDC(NDS)-0833, 2021, and for Bi arXiv:2503.19488). The gradients are calculated with harder PAW data than usual, which can change the gradients at elements other than Bi by about a tenth.", "Spin–orbit coupling is left out, which can move the gradients at and beside Bi. In our tests it moved some heavy elements' by next to nothing, and Bi's in Bi₂Se₃ by over half."], "caution": "Some of these results are doubtful; see the notes after them.", "structure": {"cell": {"a": 4.842, "c": 12.554}, "sites": [["Ba", "2a", 0, 0, 0], ["Ag", "4d", 0, 0.5, 0.25], ["Bi", "4e", 0, 0, 0.3765]], "relaxed_in": "r²SCAN+rVV10", "starting_structure": "a calculated one from the Alexandria database"}, "values": {"sites": {"Ba": {"Vzz_1e21_V_per_m2": 0.58, "asymmetry": 0.0, "isotope": "137Ba", "quadrupole_coupling_size_MHz": 3.31, "highest_NQR_line_MHz": 1.66}, "Ag": {"Vzz_1e21_V_per_m2": -1.14, "asymmetry": 0.0}, "Bi": {"Vzz_1e21_V_per_m2": 55.5, "asymmetry": 0.0, "Vzz_axis": "along c (towards a neighbouring Bi)", "isotope": "209Bi", "quadrupole_coupling_size_MHz": 566, "highest_NQR_line_MHz": 94.3}}}, "ground_state": {"method": "r²SCAN+rVV10", "program": "dft", "energy_above_hull_meV_per_atom": 66, "magnetic_order": "none"}, "notes_on_the_results": {"notes": ["By Löwdin's projections, Bi's p orbital along the axis of Vzz holds 1.05 electrons, and the two across it 1.35 each on average. These counts move charge from anions to cations, so they compare only between sites with like neighbours, and to about 0.03 electron. In our tests such counts followed large changes of a gradient, but not always those of about 10%.", "At Ba and Ag, a coarser mesh of k-points may change the gradient by up to a quarter, or by 0.04 × 10²¹ V/m² where it is small.", "The remaining notes are on the crystal's structure and ground state.", "Another structure of this formula, one from OQMD in space group P4/nmm, lies 47 meV per atom below the crystal."]}, "run_times": {"this_property": ["r²SCAN+rVV10 single point with electric field gradients (5 atoms, 3,087 k-points, 800 eV cutoff): 54 s on 16 vCPUs (Intel Xeon).", "r²SCAN+rVV10 single point with electric field gradients (5 atoms, 1,600 k-points, 800 eV cutoff): 1.7 min on 4 vCPUs (Intel Xeon).", "r²SCAN+rVV10 single point (5 atoms, 576 k-points): 25 s on 4 vCPUs (Intel Xeon).", "Together these used 23 vCPU-minutes."]}}